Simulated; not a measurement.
{"title": "HF splitting its H–F bond, from starts over LaF₂ and O, on bare hexagonal La₂O₃(0001) (after 2 HF)", "sort": "a cation's further halogenation", "process": "chemical etching, by neutral molecules or atoms in a vacuum, with no ions, light or solvent", "equation": "*LaF₂ + HF(g) → *LaF₂–F + H (on 1 F), where F95 is shared with La74", "notation": "A star marks an atom that is bound to the rest of the solid, a dot a dangling bond, and (g) one molecule or atom in the gas. A cation is written with every halogen that touches it, shared ones included, and without its other anions, so that isn't its valence.", "surface": "bare hexagonal La₂O₃(0001). The surface had already been through *La + *O + HF(g) → *La–F + *O–H. Then came *LaF + *O + HF(g) → *LaF–F + *O–H. Each earlier step gave the lowest such product that a search found, whatever its barrier.", "molecules": ["HF, hydrogen fluoride"], "series": [{"series": "A molecule parts over two of the surface's atoms (the etchant: HF; the proton's relay: none; the earlier steps: 2 × HF on one cation; the atoms to which its halves are drawn: a cation and O)", "what_changes": "the surface and its site", "here": "bare hexagonal La₂O₃(0001); La and O"}, {"series": "A molecule parts over two of the surface's atoms (the etchant: HF; the proton's relay: none; the surface: bare hexagonal La₂O₃(0001); the atoms to which its halves are drawn: La and O; the earlier steps' gas: HF)", "what_changes": "the number of earlier steps on that atom", "here": "2"}, {"series": "A molecule parts over two of the surface's atoms (the etchant: HX; the proton's relay: none; the surface: bare hexagonal La₂O₃(0001); the earlier steps: 2 × HX on one La; the atoms to which its halves are drawn: La and O)", "what_changes": "the halogen X", "here": "F"}], "method": {"slab": "The slab was cut from the bulk crystal, with 2 layers of five planes, of which the lowest is held. Its back is bare and relaxed. For this record DFT relaxed all but the 45 held atoms of the slab's 94 (La₃₆H₂O₅₄F₂), in a periodic cell of 11.79 by 11.79 Å at 120° (1.20 nm²) that is 27.5 Å high. The cell's sides and the held atoms' places were set beforehand, with our DFT code, another plane-wave PAW code.", "dft": "Plane-wave PAW DFT in VASP 6.6.1, with a cutoff of 500 eV, the Γ point alone, Gaussian smearing of 0.01 eV and a dipole correction. Each gas is one molecule in a box, at the same cutoff. The PAW datasets are VASP's F_GW_new, H_GW, La_GW and O_GW_new, whose projectors are applied in real space on slabs. Structures were converged on r²SCAN+rVV10's own forces, to 0.03 eV/Å unless a doubt says otherwise, by our optimiser, in which a learned potential only chooses the next point. Each energy is then a single point from a fresh start, with its total moment held at a whole number. Where a closed shell on a slab had orbitals that polarise easily, or a narrow gap, a start with opposed moments was tried too, and a triplet if that won, if the gap was narrow or, in r²SCAN+rVV10, if one atom had filled and empty levels close together. A molecule with a small gap was tried at other total moments. Other methods began from r²SCAN+rVV10's moments, and on a slab kept an open shell's total. The lowest state is given, and that search can miss a lower one. The values in HSE06-D3(BJ), rev-vdW-DF2 and RPBE are such single points on r²SCAN+rVV10's structures, and not those methods' own minima or saddles. RPBE has no dispersion term, so can put a state that dispersion binds, as it does a large adsorbed molecule, far too high. Short launches in RPBE start each run, seed its spins, and print the charges of r²SCAN+rVV10's orbitals, which they then hold still. Their energies and forces, of which VASP can warn, aren't used. HSE06's exact exchange is on VASP's coarser grid (PRECFOCK = Fast), which by an estimate puts about 1% of such cases off by 0.02 to 0.05 eV, or over 10% of a small value.", "search": "Paths were searched with the potential PET-MAD (PET-MAD-S 1.6, learned from r²SCAN without spin), with D3(BJ) added. From 4 choices of reacting atoms it relaxed 112 poses with the bonds half made, tried to climb from 17 of them to saddles, and drove the bonds from 26 other starts, and found 1 path. 3 of the lowest paths were then tried in DFT. The record gives one that runs downhill from the gas if there is one, and otherwise the lowest, preferring those without side reactions. Each saddle has a negative curvature in DFT, and was followed down on both sides. A lower path, or another reaction altogether, may exist. Any barrier between the gas and the path's start wasn't searched for in DFT. Beside those counts, a second search from 34 new starts, with another learned potential, offered DFT two further paths. The path that is given came from it.", "zero_point_terms": "They are harmonic, from the vibrations of 9 atoms at and around the reacting bonds, with all the others held. DFT's are from central differences of 0.03 Å, which soften the turning of an X–H, so that a free H₂'s or HF's reads up to about 200i cm⁻¹. "}, "known_errors": ["This sort of step hasn't been checked against measurements. Where 17 saddles from the same search were set against experiments, mostly for small molecules on silicon and metals, r²SCAN+rVV10's energy from the gas was off by 0.38 eV on average (70% of their mean size), and too low in 16. These checks, and any counts of repeated searches, are from calculations in our DFT code, another code. The quickest 26 of 28 steps that were searched afresh in both codes had the same sort of outcome, though in one a search found only a part of the path. Their r²SCAN+rVV10 barriers and other energies differed by a mean 0.018 eV (under 2%), and by at most 0.05 eV but for two reaction energies (0.13 and 0.28 eV), whose searches probably found different products. The other 2 weren't compared.", "In a random 44 steps with a whole barrier, a harder search from another seed moved that by a mean 0.04 eV (3%), and lowered no highest saddle by over 0.05 eV, but in two it found only a barrier 0.3 or 0.5 eV (5 or 48%) higher. Of eight with a partial or stray path, it lowered one by 1.05 eV (75% of those barriers' mean). Of 11 with no barrier, it gave a saddle in one. ", "Energies are electronic ones, extrapolated to no smearing, with no zero-point, thermal or entropy terms and no spin–orbit coupling. They hold for this slab and coverage, and the slab's size wasn't varied for this case.", "A surface that earlier steps prepared may not be in its lowest form. "], "doubts": ["Some of these results are doubtful; see the notes after them."], "reacting_bonds": {"mechanism_searched": "The molecule's F goes to La. Its H is drawn towards O, but may end elsewhere.", "site_and_mechanism": "over two bonded atoms", "bonds_to_form": ["La73–F95"], "bonds_to_break": ["F95–H96"], "pairs_that_the_search_drew_together": ["O68–H96"], "bonds_free_to_break_or_stay": ["La73–O68"]}, "outcome": "One saddle was found on the path. The reacting atom loses a halogen on the way, so the path doesn't end in the named product.", "values": [{"quantity": "barrier, on a path to another product", "definition": "The energy of the saddle less that of the path's start.", "eV": {"r²SCAN+rVV10": 0.36, "HSE06-D3(BJ)": 0.17, "rev-vdW-DF2": 0.3, "RPBE": 0.19}}, {"quantity": "saddle's energy from the gas, on a path to another product", "definition": "The energy of the saddle less that of the reactants apart. It's negative where the saddle lies below the gas's level.", "eV": {"r²SCAN+rVV10": -0.72, "HSE06-D3(BJ)": -0.79, "rev-vdW-DF2": -0.67, "RPBE": -0.39}}, {"quantity": "reverse barrier, with further reactions", "definition": "The energy of the saddle less that of the path's end. It isn't that of the equation as written, since other bonds have changed too (in the path's end, La73–F91 parted).", "eV": {"r²SCAN+rVV10": 0.3, "HSE06-D3(BJ)": 0.18, "rev-vdW-DF2": 0.24, "RPBE": 0.14}}, {"quantity": "adsorption energy", "definition": "The energy of the path's start less that of the reactants apart. It's negative where the gas binds, before it reacts. Only places near the reacting sites were searched.", "eV": {"r²SCAN+rVV10": -1.08, "HSE06-D3(BJ)": -0.96, "rev-vdW-DF2": -0.96, "RPBE": -0.57}}, {"quantity": "reaction energy, with further reactions", "definition": "The energy of the path's end less that of the reactants apart. It's negative where the step releases energy. The product is the minimum in which this path ends, and may not be the lowest. It isn't that of the equation as written, since other bonds have changed too (in the path's end, La73–F91 parted).", "eV": {"r²SCAN+rVV10": -1.01, "HSE06-D3(BJ)": -0.97, "rev-vdW-DF2": -0.91, "RPBE": -0.53}}, {"quantity": "reaction energy to the lowest product found", "definition": "The energy of the same bond's splitting, to the lowest product of a separate search over sites and conformers, which a learned potential proposed and DFT relaxed. No path to that product was calculated. This case's series take this value. Its route or site: over two bonded atoms. In it O64 is bonded to H96, La63, La81, La57 and La79; La73 is bonded to F91, O82, F93, F95, O85, O68 and O67; F95 is bonded to La75, La73, La81 and La57; H96 is bonded to O64. The lowest product also has La73–O84 parted, which its energy includes.", "eV": {"r²SCAN+rVV10": -1.71, "HSE06-D3(BJ)": -1.6, "rev-vdW-DF2": -1.48, "RPBE": -1.12}, "agreement": "The slab's 3 methods with dispersion agree on the sign, and span 0.23 eV, or 13% of r²SCAN+rVV10's value. RPBE, without dispersion, has the same sign as r²SCAN+rVV10."}], "notes": ["The first search's path had its top at -0.72 eV from the reactants apart in r²SCAN+rVV10, and a saddle at which none of the step's bonds was clearly changing. So the search was repeated from another seed. That gave a path whose saddles and end reach -0.72 eV, and whose end, which may be no minimum or may have reacted further, lies at -1.01 eV. It was less sound or not clearly better, so this record gives the first. The first's end lies at -1.01 eV.", "No rate is given, since the barrier or the vibrations that were calculated don't support one."], "states": {"about": "All of these are r²SCAN+rVV10's, unless a key names another method. An atom's number is its place in the cell, and a bonded neighbour is any atom within about 1.3 times the sum of the covalent radii, which at a saddle can be a mere contact. Energies count from the surface before the step, with any arriving gas far away. An imaginary wavenumber is from DFT's curvature along a direction that the optimiser's model gave, so its size is roughly a lower limit. Stiff vibrations are the harmonic ones above 1300 cm⁻¹, of the atoms around the reacting bonds alone. A slab's gap and edges are those of the whole thin slab at its k-points, surface states and underside included, so they aren't the material's own. Where a molecule has no bound empty level, its LUMO is a state of its box. The dipole is the whole cell's, and is positive where its positive end is on top. Bader's charges are from VASP's smooth valence density, in basins that critic2 found, and in tests lay up to 0.23 e from those of our DFT code (about 6% of Si's, and 10% of H's). ", "in_order": [{"state": "the surface before the step", "is": "a minimum", "lengths_Å": {"La73–O68": 2.79}, "bonded_neighbours_Å": {"O68": "La77 2.44, La58 2.50, La59 2.66, La73 2.79, La74 2.96, La55 3.03", "La73": "O82 2.33, O67 2.65, O84 2.67, O85 2.67, O64 2.78, O68 2.79, F93 2.40, F91 2.41"}, "bader_charges_e": {"O68": -1.4, "La73": 2.18}, "gap_eV": {"r²SCAN+rVV10": 4.2, "HSE06-D3(BJ)": 5.04}, "band_edges_from_the_vacuum_eV": {"r²SCAN+rVV10": {"highest_filled": -5.51, "lowest_empty": -1.31}, "HSE06-D3(BJ)": {"highest_filled": -6.14, "lowest_empty": -1.1}}, "dipole_e_Å": 0.05}, {"state": "the arriving gas", "is": "a molecule of HF", "lengths_Å": {"F95–H96": 0.92}, "stiff_vibrations_per_cm": [4055], "bonded_neighbours_Å": {"F95": "H96 0.92", "H96": "F95 0.92"}, "bader_charges_e": {"F95": -0.77, "H96": 0.77}, "homo_lumo_gap_eV": {"r²SCAN+rVV10": 9.72, "HSE06-D3(BJ)": 10.73}}, {"state": "the path's start", "is": "a minimum", "energy_eV": -1.08, "lengths_Å": {"La73–F95": 3.89, "F95–H96": 1.09, "O68–H96": 4.21, "La73–O68": 2.73}, "stiff_vibrations_per_cm": [1634], "bonded_neighbours_Å": {"O68": "La77 2.44, La58 2.50, La59 2.72, La73 2.73, La74 3.02, La55 3.06", "La73": "O82 2.32, O67 2.57, O85 2.61, O84 2.67, O64 2.71, O68 2.73, F93 2.44, F91 2.55", "F95": "H96 1.09, La79 2.63, La74 2.78", "H96": "F95 1.09, F91 1.22"}, "bader_charges_e": {"O68": -1.4, "La73": 2.17, "F95": -0.8, "H96": 0.74, "sum over the atoms from the gas": -0.07}, "gap_eV": {"r²SCAN+rVV10": 4.24, "HSE06-D3(BJ)": 5.17}, "dipole_e_Å": -0.03, "other_bonds_since_the_reactants": "La74–F95, La79–F95 and F91–H96 formed, and La77–F91 parted"}, {"state": "the saddle", "is": "a saddle", "energy_eV": -0.72, "lengths_Å": {"La73–F95": 4.31, "F95–H96": 1.07, "O68–H96": 3.92, "La73–O68": 2.43}, "angles_deg": {"H96–F95–La73": 54, "O68–La73–F95": 77}, "stiff_vibrations_per_cm": [1806], "bonded_neighbours_Å": {"O68": "La58 2.37, La77 2.41, La73 2.43, La55 3.05", "La73": "O82 2.35, O68 2.43, O85 2.60, O67 2.63, O84 2.64, O64 2.68, F93 2.43", "F95": "H96 1.07, La74 2.45", "H96": "F95 1.07, F91 1.21"}, "bader_charges_e": {"O68": -1.38, "La73": 2.16, "F95": -0.8, "H96": 0.75, "sum over the atoms from the gas": -0.05}, "gap_eV": {"r²SCAN+rVV10": 4.16, "HSE06-D3(BJ)": 5.12}, "dipole_e_Å": -0.23, "other_bonds_since_the_reactants": "La59–O86, La74–F95 and F91–H96 formed, and La73–F91 and La74–F91 parted"}, {"state": "the path's end", "is": "a minimum", "energy_eV": -1.01, "lengths_Å": {"La73–F95": 2.59, "F95–H96": 1.3, "O68–H96": 3.7, "La73–O68": 2.61}, "stiff_vibrations_per_cm": [2130], "bonded_neighbours_Å": {"O68": "La58 2.45, La77 2.50, La73 2.61, La59 2.82, La55 3.02, La74 3.05", "La73": "O82 2.33, O85 2.57, O68 2.61, O67 2.67, O84 2.67, O64 2.78, F93 2.42, F95 2.59", "F95": "La74 2.57, La73 2.59", "H96": "F91 1.03"}, "bader_charges_e": {"O68": -1.4, "La73": 2.19, "F95": -0.81, "H96": 0.75, "sum over the atoms from the gas": -0.05}, "gap_eV": {"r²SCAN+rVV10": 4.21, "HSE06-D3(BJ)": 5.17}, "dipole_e_Å": -0.14, "other_bonds_since_the_reactants": "La74–F95 and F91–H96 formed, and La73–F91 and La74–F91 parted"}]}, "structures": {"about": "Positions in Å of the reacting groups and the atoms that hold them, with the vacuum along +z. The minima and saddles are r²SCAN+rVV10's. The slab is periodic in its plane, so two bonded atoms may be printed a cell apart.", "the path's start": "La55 -0.01 2.26 12.71; La58 3.92 2.28 12.69; La59 2.00 5.64 12.69; O68 2.35 3.44 14.26; La73 1.85 1.17 15.68; La74 0.00 4.59 15.76; La77 3.93 4.63 15.69; La79 -1.96 1.12 15.90; F91 1.23 2.86 17.49; F95 -1.05 2.85 17.66; H96 0.04 2.74 17.70", "the saddle": "La55 0.01 2.24 12.76; La58 3.95 2.22 12.69; La59 2.04 5.67 12.77; O68 2.48 3.07 14.34; La73 1.86 1.14 15.68; La74 -0.18 4.69 15.59; La77 3.90 4.41 15.77; La79 -1.89 1.00 15.89; F91 2.47 3.73 17.70; F95 0.33 4.45 17.98; H96 1.35 4.12 17.94", "the path's end": "La55 0.00 2.25 12.72; La58 3.92 2.25 12.71; La59 2.02 5.64 12.71; O68 2.36 3.32 14.27; La73 1.82 1.22 15.73; La74 -0.02 4.61 15.66; La77 3.93 4.57 15.75; La79 -1.99 1.01 15.80; F91 3.20 4.26 18.24; F95 1.35 3.21 17.32; H96 2.32 3.83 17.93"}, "notes_on_the_results": {"doubts": ["By the path's end, La73–F91 parted too. The search didn't ask for that, and the energies include it.", "Another proposed path, which might be lower, came to nothing in DFT. It reacted in another way first.", "One of the potential's lowest adsorbed complexes reacted as DFT relaxed it, by this step or another, so there may be a way with no barrier.", "At the saddle none of the step's own bonds is clearly forming or breaking: each is either well beyond a bond's length or little changed by the unstable mode, in which F91 moves most. So it's either a very loose saddle or that of another motion on the way, such as a group's turning. Values that rest on it are this path's, and a better path may lie lower."]}, "run_times": ["search for the lowest product with the learned potential PET-MAD and D3(BJ), 3 runs (92 to 96 atoms): 311 to 460 s each on 16 vCPUs (AMD EPYC, Intel Xeon).", "r²SCAN+rVV10 relaxation in VASP, with the learned potential PET-MAD choosing the steps, 14 runs (90 to 96 atoms): 646 to 2,726 s each on 32 vCPUs (AMD EPYC, Intel Xeon).", "r²SCAN+rVV10 single point in VASP, after a rough start in RPBE, 20 runs (90 to 96 atoms): 516 to 1,715 s each on 32 vCPUs (AMD EPYC, Intel Xeon).", "r²SCAN+rVV10 relaxation of a molecule in VASP, with the learned potential PET-MAD choosing the steps (2 atoms): 112 s on 8 vCPUs (AMD EPYC).", "r²SCAN+rVV10 single point of a molecule in VASP, after a rough start in RPBE (2 atoms): 94 s on 8 vCPUs (AMD EPYC).", "relaxations with the learned potential PET-MAD and D3(BJ) (94 atoms): 135 s on 8 vCPUs (AMD EPYC).", "search for the step's paths with the learned potential PET-MAD and D3(BJ), 2 runs (96 atoms): 3,697 to 11,041 s each on 16 vCPUs (AMD EPYC).", "starts for a second search with the learned potential PET-MAD and D3(BJ), 2 runs (96 atoms): 246 to 250 s each on 8 vCPUs (AMD EPYC).", "searches for saddles and their ends with a learned potential, and not DFT, 2 runs (96 atoms): 39 to 167 s each on one shared H100.", "single points on a second search's paths with the learned potential PET-MAD and D3(BJ), 2 runs (96 atoms): 80 to 88 s each on 4 vCPUs (AMD EPYC).", "r²SCAN+rVV10 search for saddles and their ends in VASP, with the learned potential PET-MAD choosing the steps, 2 runs (96 atoms): 58,873 to 72,843 s each on 32 vCPUs (Intel Xeon).", "rev-vdW-DF2 single point in VASP, after a rough start in RPBE, 8 runs (94 to 96 atoms): 356 to 1,000 s each on 16 vCPUs (AMD EPYC, Intel Xeon).", "RPBE single point in VASP, after a rough start in RPBE, 8 runs (94 to 96 atoms): 468 to 996 s each on 16 vCPUs (AMD EPYC, Intel Xeon).", "HSE06-D3(BJ) single point in VASP, after a rough start in RPBE, 8 runs (94 to 96 atoms): 974 to 2,438 s each on 32 vCPUs (AMD EPYC, Intel Xeon).", "rev-vdW-DF2 single point of a molecule in VASP, after a rough start in RPBE (2 atoms): 34 s on 8 vCPUs (AMD EPYC).", "RPBE single point of a molecule in VASP, after a rough start in RPBE (2 atoms): 20 s on 8 vCPUs (AMD EPYC).", "HSE06-D3(BJ) single point of a molecule in VASP, after a rough start in RPBE (2 atoms): 30 s on 8 vCPUs (AMD EPYC).", "r²SCAN+rVV10 force constants by finite differences in VASP, 7 runs (94 to 96 atoms): 6,126 to 14,753 s each on 32 vCPUs (AMD EPYC, Intel Xeon).", "r²SCAN+rVV10 force constants by finite differences in VASP (2 atoms): 263 s on 8 vCPUs (AMD EPYC)."]}